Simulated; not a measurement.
{"formula": "Ti3Pd12Zn", "space_group": "P4/mmm", "property": "electric field gradients and quadrupole couplings", "method": {"name": "r²SCAN", "program": "our DFT code", "known_error": "In our tests on 74 crystals, 83 quadrupole couplings of various elements lay typically 10% from the measured ones, and within 25% four times in five, though small ones can be far off."}, "notes": ["The gradients are for atoms at rest. Vzz is the tensor's principal value of largest size. A coupling is the size of eQVzz/h, for the isotope's tabulated quadrupole moment Q (Stone, IAEA, INDC(NDS)-0833, 2021). A site's number counts its element's sites in the structure's order."], "caution": "Some of these results are doubtful; see the notes after them.", "structure": {"cell": {"a": 3.894, "c": 15.534}, "sites": [["Ti", "1a", 0, 0, 0], ["Ti", "2g", 0, 0, 0.2563], ["Pd", "1c", 0.5, 0.5, 0], ["Pd", "1d", 0.5, 0.5, 0.5], ["Pd", "2h", 0.5, 0.5, 0.2486], ["Pd", "4i", 0, 0.5, 0.124], ["Pd", "4i", 0, 0.5, 0.3729], ["Zn", "1b", 0, 0, 0.5]], "relaxed_in": "r²SCAN", "starting_structure": "a calculated one from the Alexandria database"}, "values": {"sites": {"Ti1": {"Vzz_1e21_V_per_m2": 0.02}, "Ti2": {"Vzz_1e21_V_per_m2": null}, "Pd1": {"Vzz_1e21_V_per_m2": -7.04, "asymmetry": 0.0, "isotope": "105Pd", "quadrupole_coupling_size_MHz": 112, "highest_NQR_line_MHz": 33.7}, "Pd2": {"Vzz_1e21_V_per_m2": -3.78, "asymmetry": 0.0, "isotope": "105Pd", "quadrupole_coupling_size_MHz": 60.4, "highest_NQR_line_MHz": 18.1}, "Pd3": {"Vzz_1e21_V_per_m2": -8.9, "asymmetry": 0.0, "isotope": "105Pd", "quadrupole_coupling_size_MHz": 142, "highest_NQR_line_MHz": 42.6}, "Pd4": {"Vzz_1e21_V_per_m2": -7.3, "asymmetry": 0.02, "isotope": "105Pd", "quadrupole_coupling_size_MHz": 116, "highest_NQR_line_MHz": 34.9}, "Pd5": {"Vzz_1e21_V_per_m2": -7.46, "asymmetry": 0.22, "isotope": "105Pd", "quadrupole_coupling_size_MHz": 119, "highest_NQR_line_MHz": 35.4}, "Zn": {"Vzz_1e21_V_per_m2": 0.84, "asymmetry": 0.0, "Vzz_axis": "along c", "isotope": "67Zn", "quadrupole_coupling_size_MHz": 2.49, "highest_NQR_line_MHz": 0.746}}}, "ground_state": {"method": "r²SCAN", "program": "our DFT code", "energy_above_hull_meV_per_atom": 0, "magnetic_order": "none"}, "notes_on_the_results": {"notes": ["In 10²¹ V/m², Vzz comes out as −0.06 (asymmetry 0.00) at Ti2. That isn't given as a value, since it changes much with the k-points.", "At Zn, a coarser mesh of k-points changes the gradient by 10%.", "The gradient at Pd1, Pd2, Pd3, Pd4 and Pd5 is what is left of large parts that cancel. In our repeats of gradients over 0.3 × 10²¹ V/m² that passed our other checks, our DFT code's and VASP's sizes differed by over a quarter at 3 of 36 sites of Pd and 12 of 55 of Pt.", "At Ti1, Pd1, Pd2, Pd3, Pd4 and Pd5, a coarser mesh of k-points may change the gradient by up to a quarter, or by 0.04 × 10²¹ V/m² where it is small.", "At Ti1 the asymmetry comes out as 0.00, and 49Ti's coupling and highest NQR line as 0.128 and 0.027 MHz. Only Vzz is given as a value, and it shows only that the gradient is near zero, since in a metal so small a one may be mostly the k-mesh's noise."]}, "run_times": {"this_property": ["Our DFT code, r²SCAN single point with electric field gradients (16 atoms, 768 k-points): 14 s on 16 vCPUs (AMD EPYC).", "Our DFT code, r²SCAN single point with electric field gradients (16 atoms, 392 k-points): 55 s on 4 vCPUs (Intel Xeon).", "Together these used 7.4 vCPU-minutes."]}}